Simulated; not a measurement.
{"formula": "Hf2TiCu4Si4", "space_group": "Immm", "property": "relaxed structure and formation energy", "method": {"name": "r²SCAN", "program": "dft", "known_error": "On alloys and other crystals with few anions or none in our tests, it missed measured formation enthalpies by 0.05 eV per atom and volumes by 1.5% on average. Its competing phases and elements may have used any of our builds. Put on one zero, their energies agreed within 0.13 meV per atom in nine of ten, but about one magnetic run in fifty ended in another state."}, "notes": ["A learned potential took the relaxation's first steps, and DFT finished it. No distortion of lower symmetry was looked for, except any that an order of spins or orbitals brings, so the crystal may be unstable against one.", "The values with spin–orbit coupling rest on a further run, with no atom moved. All the others leave it out.", "The hull is built from a list of measured and predicted phases of these elements, in the same method. Most of those were relaxed by a learned potential and then loosely by DFT, which in a few left the potential's cell as it was.", "In our tests the cohesive energies of 22 transition metals missed by 0.4 eV per atom on average, and a compound carries its elements' errors in proportion.", "The states at the Fermi level are averaged over about 0.1 eV.", "A label such as Si1 counts that element's sites, in the structure's order.", "The formation energy is relative to hcp Hf, ω-Ti (lower in r²SCAN than its usual form), fcc Cu and diamond Si.", "The TiSi₂ in the mixture lies 23 meV per atom below its usual form, which is in space group Fddd (COD 1532210).", "Our list of phases has no other structure of this formula, so none was compared."], "values": {"formation_energy_eV_per_atom": -0.497, "energy_above_hull_meV_per_atom": 23, "cohesive_energy_eV_per_atom": 5.19, "band_gap_eV": 0.0, "states_at_fermi_level_per_eV_per_atom": 0.44, "unenhanced_sommerfeld_coefficient_mJ_per_K2_per_mol_of_atoms": 1.03, "density_g_per_cm3": 8.18, "volume_Å3_per_atom": 14.23, "magnetic_order": "none", "formation_energy_with_spin_orbit_eV_per_atom": -0.496, "band_gap_with_spin_orbit_eV": 0.0, "states_at_fermi_level_with_spin_orbit_per_eV_per_atom": 0.44, "dimensions_of_bonding": 3, "is_polar": false, "nearest_neighbours_Å": {"Cu–Si": 2.3, "Ti–Si": 2.71, "Hf–Cu": 2.8}, "neighbours": {"Hf": "6 Cu (4 at 2.80 and 2 at 2.90 Å), 6 Si (4 at 2.80 and 2 at 2.87 Å), 1 Hf at 3.18 Å and 2 Ti at 3.51 Å [2 more Si at 3.33 Å]", "Ti": "6 Si (4 at 2.71 and 2 at 2.72 Å), 8 Cu at 3.18 Å and 4 Hf at 3.51 Å", "Cu": "4 Si (1 at 2.30, 2 at 2.35 and 1 at 2.43 Å), 3 Cu (1 at 2.44 and 2 at 2.89 Å), 3 Hf (2 at 2.80 and 1 at 2.90 Å) and 2 Ti at 3.18 Å", "Si1": "2 Cu at 2.30 Å, 1 Si at 2.48 Å, 2 Ti at 2.71 Å and 4 Hf at 2.80 Å", "Si2": "6 Cu (4 at 2.35 and 2 at 2.43 Å), 1 Ti at 2.72 Å and 2 Hf at 2.87 Å"}, "shortest_distances_of_other_pairs_Å": {"Ti–Ti": 3.89}, "lowest_mixture_of_other_formulas": [{"formula": "HfCu4Si2", "space_group": "P4_2/mnm", "share_of_atoms": 0.424, "formation_energy_eV_per_atom": -0.333, "structure_is_from": "Alexandria"}, {"formula": "HfCuSi", "space_group": "Pnma", "share_of_atoms": 0.364, "formation_energy_eV_per_atom": -0.64, "structure_is_from": "the Materials Project"}, {"formula": "TiSi", "space_group": "Pnma", "share_of_atoms": 0.121, "formation_energy_eV_per_atom": -0.796, "structure_is_from": "the Materials Project"}, {"formula": "TiSi2", "space_group": "Cmcm", "share_of_atoms": 0.091, "formation_energy_eV_per_atom": -0.547, "structure_is_from": "the Materials Project"}], "energy_above_that_mixture_meV_per_atom": 23}, "structure": {"cell": {"a": 3.892, "b": 6.258, "c": 12.853}, "sites": [["Hf", "4i", 0, 0, 0.3763], ["Ti", "2b", 0, 0.5, 0.5], ["Cu", "8l", 0, 0.1947, 0.1714], ["Si", "4g", 0, 0.3022, 0], ["Si", "4j", 0.5, 0, 0.2118]], "relaxed_in": "r²SCAN", "before_relaxation": {"source": "a calculated one from the Open Quantum Materials Database", "space_group": "Immm", "cell": {"a": 3.908, "b": 6.29, "c": 12.909}, "sites": [["Hf", "4i", 0, 0, 0.3767], ["Ti", "2b", 0, 0.5, 0.5], ["Cu", "8l", 0, 0.1951, 0.171], ["Si", "4g", 0, 0.3021, 0], ["Si", "4j", 0.5, 0, 0.2117]]}}, "notes_on_the_results": {"notes": ["No lower state came from starting with parallel or opposed spins."]}, "run_times": {"relaxation_and_ground_state": ["The learned potential PET-MAD, first guess at the structure, which DFT may not use (11 atoms): 20 s on 4 vCPUs (AMD EPYC).", "r²SCAN single point, 8 runs (11 atoms): from 9 s (192 k-points, light settings) to 19 s (192 k-points, spin-polarised, light settings) on 4 vCPUs (AMD EPYC), summing to 1.9 min.", "r²SCAN single point, 5 runs: from 11 s (11 atoms, 648 k-points) to 28 s (22 atoms, 120 k-points, spin-polarised, light settings) on 16 vCPUs (AMD EPYC), summing to 1.7 min.", "r²SCAN relaxation, 2 runs (11 atoms): 10 s (240 k-points, 5 steps) and 13 s (648 k-points, 4 steps) on 16 vCPUs (AMD EPYC).", "r²SCAN single point with band energies (11 atoms, 320 k-points, bands at 233 k-points): 16 s on 16 vCPUs (AMD EPYC).", "r²SCAN single point with density of states (11 atoms, 135 k-points, 1,080-point k-mesh for the density of states): 11 s on 16 vCPUs (AMD EPYC).", "r²SCAN+SOC single point with density of states (11 atoms, 135 k-points, 1,080-point k-mesh for the density of states): 33 s on 16 vCPUs (AMD EPYC).", "Together these used 59 vCPU-minutes."]}}